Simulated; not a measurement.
{"formula": "MnRh4Zn5", "space_group": "C2/m", "property": "plasma frequency and Fermi velocity", "method": {"name": "r²SCAN", "program": "The DFT code and BoltzTraP2 26.3.1", "known_error": "In our tests on 28 metals, its plasma frequencies missed the measured ones by 13% in the median and were mostly too high, most of all in the magnets Fe and FeSn, at 1.7 and 2.6 times the measured."}, "notes": ["BoltzTraP2 interpolated the bands from 546 irreducible k-points. The sums over the Fermi surface are at 300 K, without spin–orbit coupling. The plasma frequency is Drude's, unscreened. All electrons are taken to have one mean free path λ, which isn't calculated. Correlations that make electrons heavier are left out.", "These are the figures of the magnetic order that is given, and can change much with that order.", "The remaining notes are on the crystal's structure and ground state.", "r²SCAN can give a metal moments that are too large, or that the real one lacks, and can choose the wrong order."], "values": {"plasma_frequency_eV": 3.66, "rms_fermi_velocity_1e5_m_per_s": 5.73, "resistivity_times_mean_free_path_1e-16_ohm_m2": 22.0, "lowest_plasma_frequency_eV": 3.31, "highest_plasma_frequency_eV": 4.06, "resistivity_times_mean_free_path_along_best_axis_1e-16_ohm_m2": 18.6, "resistivity_times_mean_free_path_along_worst_axis_1e-16_ohm_m2": 25.2}, "structure": {"cell": {"a": 12.869, "b": 4.224, "c": 5.18, "beta": 106.77}, "sites": [["Mn", "2a", 0, 0, 0], ["Rh", "4i", 0.2003, 0, 0.3014], ["Rh", "4i", 0.4041, 0, 0.1276], ["Zn", "2c", 0, 0, 0.5], ["Zn", "4i", 0.2043, 0, 0.8069], ["Zn", "4i", 0.3962, 0, 0.6202]], "relaxed_in": "r²SCAN", "starting_structure": "a calculated one from the Alexandria database"}, "ground_state": {"method": "r²SCAN", "program": "dft", "energy_above_hull_meV_per_atom": 10, "magnetic_order": "antiferromagnetic"}, "notes_on_the_results": {"notes": ["The plasma frequency is 4.06 eV along b, 3.55 at 7° from c and 3.31 at 7° from the normal to the bc plane, with a root mean square of 3.66. On their own k-mesh, these sums have 0.21 states per eV and atom at the Fermi level.", "The resistivity times λ is 18.6 × 10⁻¹⁶ Ω m² along b, 23.4 at 6° from the normal to the ab plane and 25.2 at 6° from a, with a harmonic mean of 22.0."]}, "run_times": {"this_property": ["r²SCAN single point with band energies, 6 runs (20 atoms, 336 k-points, spin-polarised): from 48 s (bands at 86 k-points) to 1.7 min (bands at 320 k-points) on 16 vCPUs (AMD EPYC), summing to 8.1 min.", "BoltzTraP2, band interpolation and Boltzmann transport, 3 runs (20 atoms): from 6 s (20 bands, 86 irreducible k-points) to 8 s (18 bands, 221 irreducible k-points) on 4 vCPUs (AMD EPYC), summing to 21 s.", "Together these used 2.2 vCPU-hours."]}}